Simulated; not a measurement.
{"formula": "VPdPt", "space_group": "Cmcm", "property": "magnetic ground state among collinear orders", "method": {"name": "r²SCAN", "program": "dft", "known_error": "On metals of V to Ni other than oxides and halides in our tests, it told rightly whether a magnet has a net moment or is an antiferromagnet in 82 of 96, made strong magnets' net moments 14% too large on average, and gave moments to 13 of 22 that have no magnetic order. Its competing phases and elements may have used any of our builds. Put on one zero, their energies agreed within 0.13 meV per atom in nine of ten, but about one magnetic run in fifty ended in another state."}, "notes": ["The moments are spins alone, and a site's is that within a sphere whose radius is about 0.4 of its atom's shortest bond.", "The values with spin–orbit coupling rest on a further run, with no atom moved and the spins started along c. All the others leave it out.", "Plain r²SCAN's moments in the antiferromagnetic metals that we tested were about right where the measured ones are large, but 1 to 2 μB too high where those are about 2 μB or less. Plain r²SCAN also gives moments, small or large, to many metals that have no magnetic order."], "caution": "Some of these results are doubtful; see the notes after them.", "structure": {"cell": {"a": 2.73, "b": 14.414, "c": 4.428}, "sites": [["V", "4c", 0, 0.0554, 0.25], ["Pd", "4c", 0, 0.7184, 0.25], ["Pt", "4c", 0, 0.3957, 0.25]], "relaxed_in": "r²SCAN", "starting_structure": "a calculated one from the Alexandria database"}, "values": {"magnetic_order": "antiferromagnetic", "kind_of_order_is_decided_in_this_method": true, "net_moment_μB_per_formula_unit": 0.0, "site_moments_μB": {"V": [1.36, -1.36]}, "with_spin_orbit": {"sizes_of_spin_moments_μB": {"V": 1.34}}, "without_it_on_the_same_k_points": {"sizes_of_spin_moments_μB": {"V": 1.36}}, "list_of_orders": [{"order": "the ground state's order (spins opposed in all of the V–V pairs at 2.71 Å, half at 2.73 Å and half at 6.17 Å)", "energy_meV_per_magnetic_atom": -131}, {"order": "spins opposed in all of the V–V pairs at 2.71 Å, none at 2.73 Å and half at 6.17 Å", "energy_meV_per_magnetic_atom": -115}, {"order": "spins opposed in none of the V–V pairs at 2.71 Å, all at 2.73 Å and none at 6.17 Å", "energy_meV_per_magnetic_atom": -48}, {"order": "spins opposed in none of the V–V pairs at 2.71 Å, all at 2.73 Å and all at 6.17 Å", "energy_meV_per_magnetic_atom": -47}, {"order": "parallel spins (0.7 μB on V)", "energy_meV_per_magnetic_atom": 0}]}, "ground_state": {"method": "r²SCAN", "program": "dft", "energy_above_hull_meV_per_atom": 17}, "notes_on_the_results": {"notes": ["By their coarse meshes of k-points, the list's energies can be several meV off.", "The crystal lies 17 meV per atom above another structure of this formula, one from our own calculations in space group Cmcm too but with its atoms arranged differently.", "Spins are opposed in 3/4 of the V–V pairs at 2.73 Å and in half at 3.86 Å.", "This is the lowest state found from 12 collinear starts. The list's distances and energies, per V, are from rougher runs with fewer k-points, on the structure relaxed from parallel spins. With the two compared states relaxed and with the full k-points, this state lies 136 meV per V below parallel spins. The list leaves out further states, from −40 up.", "By our own fit to the orders' energies, the couplings compete. So a non-collinear order, which this search leaves out, is likely to be lower."]}}